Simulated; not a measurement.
{"formula": "Hf2VAuN", "space_group": "P4/mmm", "property": "Bader charges", "method": {"name": "r²SCAN, with Bader's analysis of the density", "program": "our DFT code", "known_error": "In our tests on over 100 crystals, our DFT code's and VASP's mean charges of an element differed by 0.01 e in the median, and by about 0.3 e at most, in perchlorates, where our DFT code's match a calculation with all the electrons."}, "notes": ["A Bader charge is not an oxidation state: in a salt it's usually smaller, and in an alloy it also counts how the atoms share the space.", "Our own script averages the atoms' charges, and gives any maximum of the density on a bond between two like atoms of a non-metal or metalloid to those atoms.", "Electrons between the atoms, as in an electride, count as an atom's unless the density has a maximum there.", "The values leave out spin–orbit coupling.", "The remaining notes are on the crystal's structure and ground state.", "r²SCAN can give a metal moments that are too large, or that the real one lacks, and can choose the wrong order."], "values": {"mean_charges_e": {"Hf": 1.69, "V": 0.94, "Au": -2.3, "N": -2.03}, "mean_basin_volumes_Å3": {"Hf": 13.4, "V": 11.9, "Au": 28.1, "N": 11.0}}, "structure": {"cell": {"a": 4.385, "c": 4.05}, "sites": [["Hf", "2e", 0, 0.5, 0.5], ["V", "1a", 0, 0, 0], ["Au", "1c", 0.5, 0.5, 0], ["N", "1b", 0, 0, 0.5]], "relaxed_in": "r²SCAN", "starting_structure": "a calculated one from the Alexandria database"}, "ground_state": {"method": "r²SCAN", "program": "our DFT code", "energy_above_hull_meV_per_atom": 32, "magnetic_order": "antiferromagnetic"}, "run_times": {"this_property": ["Our DFT code, r²SCAN single point with Bader charges (10 atoms, 576 k-points, spin-polarised): 20 s on 16 vCPUs (AMD EPYC)."]}}